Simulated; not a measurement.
{"formula": "Cr3PtP4", "space_group": "Pm", "property": "plasma frequency and Fermi velocity", "method": {"name": "r²SCAN", "program": "The DFT code and BoltzTraP2 26.3.1", "known_error": "In our tests on 28 metals, its plasma frequencies missed the measured ones by 13% in the median and were mostly too high, most of all in the magnets Fe and FeSn, at 1.7 and 2.6 times the measured."}, "notes": ["BoltzTraP2 interpolated the bands from 496 irreducible k-points. The sums over the Fermi surface are at 300 K, without spin–orbit coupling. The plasma frequency is Drude's, unscreened. All electrons are taken to have one mean free path λ, which isn't calculated. Correlations that make electrons heavier are left out.", "These are the figures of the magnetic order that is given, and can change much with that order.", "The remaining notes are on the crystal's structure and ground state.", "r²SCAN puts the magnetic metals Cr, Fe and Co too low in energy beside many of their compounds, so one that has been made can seem unstable, most of all where that element is among its competing phases.", "r²SCAN can give a metal moments that are too large, or that the real one lacks, and can choose the wrong order.", "r²SCAN's large moments on Cr made several metals' volumes over 5% too large in our tests."], "values": {"plasma_frequency_eV": 2.13, "rms_fermi_velocity_1e5_m_per_s": 2.47, "resistivity_times_mean_free_path_1e-16_ohm_m2": 28.4, "lowest_plasma_frequency_eV": 1.61, "highest_plasma_frequency_eV": 2.64, "resistivity_times_mean_free_path_along_best_axis_1e-16_ohm_m2": 18.3, "resistivity_times_mean_free_path_along_worst_axis_1e-16_ohm_m2": 48.2, "spin_polarisation_of_current_percent": 18}, "structure": {"cell": {"a": 5.372, "b": 3.475, "c": 5.988, "beta": 90.5}, "sites": [["Cr", "1a", 0, 0, 0], ["Cr", "1a", 0.4998, 0, 0.0855], ["Cr", "1b", 0.519, 0.5, 0.4859], ["Pt", "1b", 0.017, 0.5, 0.5888], ["P", "1a", 0.3225, 0, 0.7172], ["P", "1a", 0.8052, 0, 0.3609], ["P", "1b", 0.2253, 0.5, 0.1975], ["P", "1b", 0.6879, 0.5, 0.8705]], "relaxed_in": "r²SCAN", "starting_structure": "a guess, made by putting other elements into another crystal's structure, and relaxing or resizing it with learned potentials"}, "ground_state": {"method": "r²SCAN", "program": "dft", "energy_above_hull_meV_per_atom": 122, "magnetic_order": "ferrimagnetic"}, "notes_on_the_results": {"notes": ["The plasma frequency is 2.64 eV along b, 2.02 at 5° from a and 1.61 at 5° from the normal to the ab plane, with a root mean square of 2.13.", "The resistivity times λ is 18.3 × 10⁻¹⁶ Ω m² along b, 32.9 along a and 48.2 along c, with a harmonic mean of 28.4.", "The mean plasma frequency is 1.64 eV for the majority spin and 1.36 eV for the minority spin, which add in squares. In these sums the two spins have 0.27 and 0.13 states per eV and atom, with root-mean-square velocities of 2.33 and 2.75 × 10⁵ m/s. With one relaxation time, the current's spin polarisation is 18%, in favour of the majority spin."]}, "run_times": {"this_property": ["r²SCAN single point with band energies, 3 runs (8 atoms, 792 k-points, spin-polarised): from 33 s (bands at 496 k-points) to 56 s (bands at 189 k-points) on 16 vCPUs, summing to 2.0 min.", "BoltzTraP2, band interpolation and Boltzmann transport, 2 runs (8 atoms, 7 bands): 6 s (189 irreducible k-points) and 7 s (496 irreducible k-points) on 4 vCPUs (AMD EPYC).", "Together these used 34 vCPU-minutes."]}}